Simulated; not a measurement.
{"material": "Rh(001) on MgO(001) (rock salt structure)", "family": "metal films on oxides and halides", "design": {"metal": "Rh(001)", "substrate": "MgO(001)"}, "interface": "Rh(001) on MgO(001) (rock salt structure)", "metal_structure": "fcc", "model": "A clean film on a clean face, at 0 K. It is strained to a common cell with at least six of its atoms to a layer, and never to a smaller one or a multiple of that, even where the two lattices match, so it usually meets the face at many different sites. The work of adhesion is the work to part them, or twice the metal's surface energy if that is less. The contact angle follows from it by the Young–Dupré equation.", "method": "r²SCAN+rVV10 with PAW at 450 eV, in the DFT code. The learned potential PET-MAD searched for the face's reconstruction and the film's placing, and DFT relaxed the lowest that it found, with the ceramic's lower half held and the film's outer layers rigid. There is no dipole correction. Each material's crystal and surface energy, and an insulator's band edges, were calculated once beforehand, and aren't among this design's timed runs.", "check_against_measurements": {"summary": "The work of adhesion was compared with published wetting, mostly read at second hand (Harding 1970, Ogino 1973, Li 1992, Gladkikh 2015, and others). Nearly all is of liquid drops, whose works were divided by 0.78, the median ratio of the liquids' measured tensions to the calculated surface energies. On 46 pairs, changes were 0.73 J/m² off, against 0.84 for predicting none, but changes of substrate alone were no better than predicting none, and Fe, Co and Ni on silica came out about 1 J/m² too low. So the least change is supported only for a change of metal. A single contact angle, fitted to all pairs, does better, at 0.60. Pairs that reacted in the laboratory were left out, though some are allowed here, such as Ti on MgO. The angle was not scored, and the height and the barrier are unchecked. Three pairs that were found later, on Y₂O₃ and BaTiO₃, were missed by 0.4 to 0.6 J/m², and leave those figures nearly as they are. Only 16 of the listed crystals were compared, so the rest are unchecked, as are films of Sb, Bi and compounds.", "properties": {"work of adhesion": {"bar": "missed, with an error in a change of 0.73 J/m² where at most 0.45 was allowed, and 73% of signs right where 80% were needed", "least_change_taken_as_resolved": "0.8 J/m²"}}, "failed": {"a work of adhesion's change between two substrates": "an error in a change of 0.68 J/m², against a bar of 0.45 and 0.60 for predicting no change"}}, "known_limit": "The work to part is the strained film's, while the metal's surface energy is the unstrained one. The contact angle, the cap on the work of adhesion and any interface energy therefore mix the two, and may be biased where the strain changes the film's area by over 5%, as it does in this cell. The size of that bias wasn't calculated.", "work_of_adhesion_J_per_m2": 1.11, "work_to_part_J_per_m2": 1.11, "work_to_part_before_sides_relax_J_per_m2": 1.28, "work_to_part_by_PET_MAD_J_per_m2": 0.71, "given_back_as_sides_relax_J_per_m2": {"film": 0.12, "ceramic": 0.06}, "contact_angle_degrees": 130, "metal_surface_energy_J_per_m2": 3.08, "ceramic_surface_energy_mean_of_both_faces_J_per_m2": 1.26, "first_layer_above_highest_ceramic_atom_angstrom": 2.46, "first_layer_to_nearest_ceramic_atom": {"Rh–O": {"least_angstrom": 2.24, "mean_angstrom": 2.82, "film_atoms": 13, "film_atoms_near_the_least": 3, "near_means_within_angstrom": 0.35}, "Rh–Mg": {"least_angstrom": 2.7, "mean_angstrom": 2.84, "film_atoms": 13, "film_atoms_near_the_least": 13, "near_means_within_angstrom": 0.35}}, "in_the_top_angstrom_of_a_cell_of_the_bare_face": "1 O and 1 Mg", "area_angstrom2": 88.0, "film_principal_strains": [-0.0287, -0.0287], "angle_as_laid_between_film_shortest_in_plane_bond_and_face_shortest_repeat_degrees": 37.9, "k_mesh": [3, 3, 1], "electron_barrier_with_HSE06_edges_eV": 3.67, "ceramic_HSE06_gap_on_its_mesh_eV": 6.61, "barrier_range_over_the_middle_atoms_eV": 0.36, "barrier_definition": "The bulk's HSE06 conduction edge, lined up on the electrostatic potential at the slab's middle atoms, less the slab's r²SCAN+rVV10 Fermi level. The range is the span of those atoms' line-ups. That span is between single sites of a thin, relaxed slab, and isn't the mean's error. In 173 test designs the innermost atoms alone moved the mean by at most about 0.25 eV.", "bulk_HSE06_and_r2SCAN_edges_seconds_on_16_CPUs": 3, "structure_relaxed_by_PET_MAD": {"cell_angstrom": [[2.966, 8.899, 0.0], [-8.899, 2.966, 0.0], [0.0, 0.0, 25.813]], "elements": ["O", "O", "O", "O", "O", "O", "O", "O", "O", "O", "Mg", "Mg", "Mg", "Mg", "Mg", "Mg", "Mg", "Mg", "Mg", "Mg", "O", "O", "O", "O", "O", "O", "O", "O", "O", "O", "Mg", "Mg", "Mg", "Mg", "Mg", "Mg", "Mg", "Mg", "Mg", "Mg", "O", "O", "O", "O", "O", "O", "O", "O", "O", "O", "Mg", "Mg", "Mg", "Mg", "Mg", "Mg", "Mg", "Mg", "Mg", "Mg", "O", "O", "O", "O", "O", "O", "O", "O", "O", "O", "Mg", "Mg", "Mg", "Mg", "Mg", "Mg", "Mg", "Mg", "Mg", "Mg", "Rh", "Rh", "Rh", "Rh", "Rh", "Rh", "Rh", "Rh", "Rh", "Rh", "Rh", "Rh", "Rh", "Rh", "Rh", "Rh", "Rh", "Rh", "Rh", "Rh", "Rh", "Rh", "Rh", "Rh", "Rh", "Rh", "Rh", "Rh", "Rh", "Rh", "Rh", "Rh", "Rh", "Rh", "Rh", "Rh", "Rh", "Rh", "Rh", "Rh", "Rh", "Rh", "Rh", "Rh", "Rh", "Rh", "Rh", "Rh", "Rh", "Rh", "Rh", "Rh"], "positions_angstrom": [[-4.45, 4.45, 5.5], [-4.45, 7.416, 5.5], [-4.45, 10.383, 5.5], [-1.483, 4.45, 5.5], [-1.483, 7.416, 5.5], [-4.45, 1.483, 5.5], [-7.416, 4.45, 5.5], [1.483, 4.45, 5.5], [1.483, 7.416, 5.5], [-1.483, 1.483, 5.5], [-5.933, 2.966, 5.54], [-5.933, 5.933, 5.54], [-5.933, 8.899, 5.54], [-2.966, 2.966, 5.54], [-2.966, 5.933, 5.54], [-2.966, 8.899, 5.54], [2.966, 8.899, 5.54], [0.0, 2.966, 5.54], [0.0, 5.933, 5.54], [0.0, 8.899, 5.54], [-5.933, 2.966, 7.622], [-5.933, 5.933, 7.622], [-5.933, 8.899, 7.622], [-2.966, 2.966, 7.622], [-2.966, 5.933, 7.622], [-2.966, 8.899, 7.622], [0.0, 0.0, 7.622], [0.0, 2.966, 7.622], [0.0, 5.933, 7.622], [0.0, 8.899, 7.622], [-4.45, 4.45, 7.622], [-4.45, 7.416, 7.622], [-4.45, 10.383, 7.622], [-1.483, 4.45, 7.622], [-1.483, 7.416, 7.622], [-4.45, 1.483, 7.622], [-7.416, 4.45, 7.622], [1.483, 4.45, 7.622], [1.483, 7.416, 7.622], [-1.483, 1.483, 7.622], [-4.446, 4.455, 9.715], [-4.431, 7.428, 9.749], [-4.436, 10.366, 9.737], [-1.483, 4.46, 9.71], [-1.497, 7.428, 9.743], [-4.462, 1.471, 9.733], [-7.413, 4.445, 9.706], [1.494, 4.451, 9.71], [1.485, 7.415, 9.712], [-1.487, 1.484, 9.704], [-5.935, 2.972, 9.732], [-5.941, 5.929, 9.731], [-5.936, 8.9, 9.737], [-2.954, 2.969, 9.727], [-2.962, 5.928, 9.74], [-2.963, 8.9, 9.717], [-0.003, 0.011, 9.729], [0.0, 2.964, 9.731], [0.004, 5.925, 9.729], [0.009, 8.904, 9.735], [-5.926, 2.972, 11.797], [-5.942, 5.928, 11.799], [-5.932, 8.907, 11.821], [-2.952, 2.973, 11.78], [-2.968, 5.924, 11.849], [-2.953, 8.904, 11.976], [-0.003, 0.011, 11.786], [0.004, 2.966, 11.779], [0.011, 5.923, 11.787], [0.012, 8.9, 11.805], [-4.448, 4.443, 11.852], [-4.47, 7.388, 11.89], [-4.48, 10.407, 11.878], [-1.464, 4.451, 11.882], [-1.441, 7.401, 11.884], [-4.425, 1.523, 11.867], [-7.419, 4.442, 11.882], [1.49, 4.441, 11.874], [1.482, 7.416, 11.854], [-1.483, 1.493, 11.889], [-11.752, 11.924, 14.14], [-13.291, 13.993, 14.642], [-6.446, 9.433, 14.51], [-8.082, 11.506, 14.537], [-9.69, 13.529, 14.631], [-11.268, 15.589, 14.555], [-12.844, 17.69, 14.539], [-5.983, 13.079, 14.564], [-7.625, 15.114, 14.575], [-9.193, 17.228, 14.468], [-13.763, 10.366, 14.664], [-5.592, 16.763, 14.562], [-10.128, 9.923, 14.651], [-11.944, 10.138, 16.47], [-13.53, 12.183, 16.477], [-6.705, 7.624, 16.484], [-8.283, 9.67, 16.456], [-9.905, 11.729, 16.47], [-11.49, 13.765, 16.477], [-13.083, 15.837, 16.493], [-6.254, 11.26, 16.435], [-7.838, 13.315, 16.497], [-9.437, 15.39, 16.438], [-11.028, 17.416, 16.447], [-5.78, 14.918, 16.412], [-7.395, 16.97, 16.484], [-11.719, 11.952, 18.419], [-13.316, 14.006, 18.419], [-6.47, 9.442, 18.419], [-8.068, 11.496, 18.419], [-9.665, 13.55, 18.419], [-11.262, 15.603, 18.419], [-12.86, 17.657, 18.419], [-6.014, 13.093, 18.419], [-7.611, 15.147, 18.419], [-9.209, 17.201, 18.419], [-13.772, 10.355, 18.419], [-5.558, 16.744, 18.419], [-10.121, 9.899, 18.419], [-11.947, 10.127, 20.313], [-13.544, 12.181, 20.313], [-6.698, 7.617, 20.313], [-8.296, 9.67, 20.313], [-9.893, 11.724, 20.313], [-11.49, 13.778, 20.313], [-13.088, 15.832, 20.313], [-6.242, 11.268, 20.313], [-7.839, 13.322, 20.313], [-9.437, 15.375, 20.313], [-11.034, 17.429, 20.313], [-5.786, 14.919, 20.313], [-7.383, 16.973, 20.313]]}, "structure_relaxed_by_DFT": {"cell_angstrom": [[2.966, 8.899, 0.0], [-8.899, 2.966, 0.0], [0.0, 0.0, 25.813]], "elements": ["O", "O", "O", "O", "O", "O", "O", "O", "O", "O", "Mg", "Mg", "Mg", "Mg", "Mg", "Mg", "Mg", "Mg", "Mg", "Mg", "O", "O", "O", "O", "O", "O", "O", "O", "O", "O", "Mg", "Mg", "Mg", "Mg", "Mg", "Mg", "Mg", "Mg", "Mg", "Mg", "O", "O", "O", "O", "O", "O", "O", "O", "O", "O", "Mg", "Mg", "Mg", "Mg", "Mg", "Mg", "Mg", "Mg", "Mg", "Mg", "O", "O", "O", "O", "O", "O", "O", "O", "O", "O", "Mg", "Mg", "Mg", "Mg", "Mg", "Mg", "Mg", "Mg", "Mg", "Mg", "Rh", "Rh", "Rh", "Rh", "Rh", "Rh", "Rh", "Rh", "Rh", "Rh", "Rh", "Rh", "Rh", "Rh", "Rh", "Rh", "Rh", "Rh", "Rh", "Rh", "Rh", "Rh", "Rh", "Rh", "Rh", "Rh", "Rh", "Rh", "Rh", "Rh", "Rh", "Rh", "Rh", "Rh", "Rh", "Rh", "Rh", "Rh", "Rh", "Rh", "Rh", "Rh", "Rh", "Rh", "Rh", "Rh", "Rh", "Rh", "Rh", "Rh", "Rh", "Rh"], "positions_angstrom": [[-4.45, 4.45, 5.5], [-4.45, 7.416, 5.5], [-4.45, 10.383, 5.5], [-1.483, 4.45, 5.5], [-1.483, 7.416, 5.5], [-4.45, 1.483, 5.5], [-7.416, 4.45, 5.5], [1.483, 4.45, 5.5], [1.483, 7.416, 5.5], [-1.483, 1.483, 5.5], [-5.933, 2.966, 5.54], [-5.933, 5.933, 5.54], [-5.933, 8.899, 5.54], [-2.966, 2.966, 5.54], [-2.966, 5.933, 5.54], [-2.966, 8.899, 5.54], [2.966, 8.899, 5.54], [0.0, 2.966, 5.54], [0.0, 5.933, 5.54], [0.0, 8.899, 5.54], [-5.933, 2.966, 7.622], [-5.933, 5.933, 7.622], [-5.933, 8.899, 7.622], [-2.966, 2.966, 7.622], [-2.966, 5.933, 7.622], [-2.966, 8.899, 7.622], [0.0, 0.0, 7.622], [0.0, 2.966, 7.622], [0.0, 5.933, 7.622], [0.0, 8.899, 7.622], [-4.45, 4.45, 7.622], [-4.45, 7.416, 7.622], [-4.45, 10.383, 7.622], [-1.483, 4.45, 7.622], [-1.483, 7.416, 7.622], [-4.45, 1.483, 7.622], [-7.416, 4.45, 7.622], [1.483, 4.45, 7.622], [1.483, 7.416, 7.622], [-1.483, 1.483, 7.622], [-4.45, 4.462, 9.724], [-4.444, 7.424, 9.773], [-4.446, 10.364, 9.746], [-1.494, 4.466, 9.71], [-1.502, 7.421, 9.756], [-4.463, 1.47, 9.736], [-7.408, 4.446, 9.7], [1.497, 4.461, 9.717], [1.481, 7.411, 9.721], [-1.493, 1.478, 9.696], [-5.936, 2.97, 9.717], [-5.945, 5.932, 9.72], [-5.94, 8.904, 9.725], [-2.961, 2.964, 9.709], [-2.97, 5.928, 9.713], [-2.967, 8.902, 9.724], [-0.002, 0.01, 9.71], [-0.004, 2.963, 9.702], [-0.002, 5.926, 9.716], [0.005, 8.903, 9.718], [-5.929, 2.982, 11.814], [-5.969, 5.936, 11.829], [-5.959, 8.928, 11.907], [-2.955, 2.959, 11.768], [-2.987, 5.902, 11.92], [-2.959, 8.902, 11.943], [-0.0, 0.024, 11.77], [-0.009, 2.962, 11.734], [-0.008, 5.914, 11.801], [0.025, 8.896, 11.837], [-4.459, 4.43, 11.816], [-4.476, 7.402, 11.876], [-4.47, 10.416, 11.851], [-1.467, 4.43, 11.822], [-1.454, 7.411, 11.856], [-4.434, 1.513, 11.84], [-7.436, 4.448, 11.815], [1.461, 4.434, 11.824], [1.473, 7.43, 11.812], [-1.479, 1.499, 11.816], [-11.704, 11.968, 14.178], [-13.287, 14.011, 14.513], [-6.408, 9.434, 14.281], [-8.069, 11.515, 14.362], [-9.651, 13.558, 14.501], [-11.232, 15.605, 14.418], [-12.816, 17.675, 14.361], [-5.99, 13.102, 14.411], [-7.598, 15.163, 14.443], [-9.165, 17.26, 14.241], [-13.725, 10.366, 14.551], [-5.538, 16.767, 14.415], [-10.113, 9.924, 14.53], [-11.921, 10.144, 16.349], [-13.512, 12.194, 16.342], [-6.678, 7.637, 16.337], [-8.258, 9.682, 16.313], [-9.879, 11.741, 16.333], [-11.469, 13.778, 16.338], [-13.062, 15.851, 16.347], [-6.235, 11.273, 16.288], [-7.811, 13.33, 16.355], [-9.412, 15.4, 16.315], [-11.006, 17.43, 16.323], [-5.753, 14.932, 16.275], [-7.369, 16.985, 16.345], [-11.696, 11.965, 18.285], [-13.293, 14.019, 18.285], [-6.447, 9.455, 18.285], [-8.044, 11.509, 18.285], [-9.642, 13.562, 18.285], [-11.239, 15.616, 18.285], [-12.836, 17.67, 18.285], [-5.991, 13.106, 18.285], [-7.588, 15.16, 18.285], [-9.186, 17.214, 18.285], [-13.749, 10.368, 18.285], [-5.534, 16.757, 18.285], [-10.098, 9.911, 18.285], [-11.924, 10.14, 20.179], [-13.521, 12.193, 20.179], [-6.675, 7.63, 20.179], [-8.273, 9.683, 20.179], [-9.87, 11.737, 20.179], [-11.467, 13.791, 20.179], [-13.065, 15.844, 20.179], [-6.219, 11.281, 20.179], [-7.816, 13.334, 20.179], [-9.414, 15.388, 20.179], [-11.011, 17.442, 20.179], [-5.763, 14.932, 20.179], [-7.36, 16.985, 20.179]]}, "run_times": ["search of a film's placings with PET-MAD (132 atoms): 64 s on 16 vCPUs (Intel Xeon).", "r²SCAN+rVV10 relaxation of a slab, 5 runs (52 to 132 atoms): 25 to 355 s each on 16 vCPUs (AMD EPYC).", "r²SCAN+rVV10 levels of a slab (132 atoms): 85 s on 16 vCPUs (AMD EPYC)."]}